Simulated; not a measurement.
{"material": "amorphous SiO₂/largely crystalline HfO₂ with an oxide layer of 50% Dy and 50% Zr, at 3.6×10¹⁴ cations/cm²", "family": "thinner and thicker dipole layers between amorphous silica and largely crystalline hafnia", "design": {"dopant": "Dy", "codopant": "Zr", "share": 50, "cations": 4}, "added_cations_1e14_per_cm2": {"Dy": 1.81, "Zr": 1.81}, "method": "Learned potentials made this structure. NEP89 quenched the two films, and PET-MAD relaxed them, and then, with every mass set to 25 u, melted the middle of the stack at 5000 K, held it at 3200 K for 4.5 ps, cooled it to 1400 K in 9 ps and then to 100 K, and relaxed it. r²SCAN in our DFT code at 500 eV (PAW, Γ point, dipole correction) then relaxed it for up to 12 steps, towards 0.12 eV/Å. Atoms tagged 0 stayed where the potentials put them, and those tagged 2 moved as one body. The undoped stacks' and crystalline oxides' values were calculated beforehand in our DFT code, with the same PAW files. A threshold shift is the vacuum step of a blank, which is the same stack with a layer of HfO₂, less this stack's. The learned potential is poor for open 4f shells, so it melted Y in place of Dy, and only the DFT relaxation tells the two apart. There Dy is trivalent, with its 4f electrons held in the core, so their levels are left out of the gap. The blank's layer has as many cations as this one. What HSE06 adds to the blank is taken from a blank with eight. No cell was tested for whether bonds still join the silica to the hafnia.", "check_against_measurements": "At this dose the method failed its check. With La, Al and Y, mean shifts from the blank were 0.165 V off, where predicting no shift gives 0.166, though the three came out in the measured order. From the stack with no layer, which wasn't the check's zero, they were 0.05 V off. The measured values were interpolated or scaled from other doses, and the other elements and quantities are unchecked at this one. Measured with Dy alone, in other stacks: about −0.25 V from a 1 nm cap, of which an unknown share reached the interface (Van Elshocht et al., Journal of Vacuum Science and Technology B 27, 209, 2009). No measured shift was compared for Zr.", "limits": "There is no silicon channel, gate metal or fixed charge, and the layer was put at the interface by hand. The potentials have no explicit long-range electrostatics. PET-MAD's energies favour large dipoles more than r²SCAN's do, so it probably exaggerates differences between layers. The slab's free faces can set its gap. The melt's height is fixed by an assumed volume for each oxide, which the added thickness mostly repeats.", "note": "This is one small glass. Its step scatters from glass to glass by 0.6 to 1.2 V, depending on the layer, so only the mean of many is a prediction. A state's shares are as our DFT code divides it among the atoms, and another division would give other shares.", "caution": "Some of these results are doubtful; see the notes after them.", "zero_of_the_shifts": "The blank only adds HfO₂ to HfO₂, which should shift nothing, yet its vacuum step lies 0.21 ± 0.05 V from that of the stack with no layer, for an unknown cause. So the zero of these shifts is unsure by about that much, and those from the blank were mostly more negative than the measured ones. This layer's mean shift is negative from the blank and positive from the stack with no layer, so the calculation doesn't show which way it moves a threshold.", "threshold_shift_of_all_cells_V": {"mean": -0.064, "standard_error": 0.065, "cells": 128, "mean_from_the_stack_with_no_layer": 0.15}, "r2SCAN": {"vacuum_step_hafnia_less_silica_eV": -0.972, "slab_gap_eV": 4.27, "highest_filled_state_shares": {"Si": 0.01, "O": 0.95, "Hf": 0.04, "Dy": 0.0, "Zr": 0.0}, "lowest_empty_state_shares": {"Si": 0.0, "O": 0.46, "Hf": 0.54, "Dy": 0.0, "Zr": 0.0}, "threshold_shift_V": -0.74, "largest_force_left_eV_per_angstrom": 0.074, "dopants": {"Dy": {"effective_coordination_number": 5.15, "oxygen_bond_angstrom": 2.242, "share_of_its_oxygens_on_Si": 0.4, "share_of_its_oxygens_on_Hf": 0.8}, "Zr": {"effective_coordination_number": 4.97, "oxygen_bond_angstrom": 2.078, "share_of_its_oxygens_on_Si": 0.36, "share_of_its_oxygens_on_Hf": 0.64}}, "Si_O_Si_bridges": 43, "oxygens_on_one_Si": 10, "O_O_bonds": 0}, "structure_from_the_learned_potentials": {"cell_angstrom": [10.5, 10.5, 29.0], "elements": "Si O Si O O O O Si Si Si O Si Si O O O O O Si O O O Si Si O O Si O O Si Si O Si O O O O O Si O O Si O O O O O Si Si O O O O Si Si O O O O O O Si Si O O O O Si O Si O O O Hf Hf O Hf Hf O Hf Hf O O O O O O O O O Hf Hf Hf O O O O O O O Hf Hf Hf Hf O O O O Hf O O O Hf O O Hf O O O O O Hf O O O O O Hf O O O O Hf O Hf Hf Hf Hf O O O O O Hf O O O Dy O Dy Zr O Zr O O", "tags": "11111001000011011001110101010110000100111000010100101100000111001011101122211121121121111122211112121112121211111212221211212212111211111211122111111111111", "positions_angstrom": [[6.634, 5.516, 9.977], [0.338, 8.301, 10.941], [1.498, 4.253, 10.92], [3.553, 2.158, 12.862], [7.211, 0.982, 9.928], [4.228, 0.771, 6.393], [3.615, 0.023, 8.747], [0.836, 6.917, 10.279], [8.544, 1.323, 6.509], [1.654, 8.799, 7.013], [7.317, 7.693, 6.49], [6.32, 3.353, 6.545], [7.365, 6.879, 12.509], [6.907, 3.911, 10.022], [10.498, 6.438, 8.934], [7.547, 6.116, 11.131], [9.256, 1.242, 14.406], [3.289, 8.769, 6.844], [4.272, 9.977, 7.362], [4.052, 8.99, 12.449], [0.312, 10.117, 12.758], [9.106, 9.096, 14.707], [1.027, 1.058, 6.224], [6.395, 2.392, 9.637], [3.034, 5.487, 8.41], [5.185, 2.161, 10.741], [7.544, 6.204, 7.133], [2.477, 7.128, 10.191], [8.376, 9.32, 8.373], [5.074, 2.006, 12.355], [6.249, 4.383, 14.205], [3.107, 3.1, 7.519], [0.102, 6.146, 7.354], [7.594, 2.522, 5.96], [7.888, 10.376, 6.093], [5.441, 10.082, 17.568], [9.104, 5.886, 6.826], [1.35, 9.315, 8.555], [2.277, 3.1, 13.325], [9.526, 0.005, 10.487], [0.62, 5.595, 11.21], [2.081, 4.222, 8.054], [1.308, 1.248, 7.83], [0.946, 4.78, 7.047], [2.177, 1.953, 5.446], [1.26, 3.14, 12.036], [8.712, 1.345, 8.153], [5.524, 9.317, 12.919], [7.343, 9.203, 7.093], [6.665, 4.953, 6.552], [5.88, 3.199, 13.138], [1.139, 9.95, 5.966], [5.69, 0.535, 12.942], [3.499, 5.878, 9.926], [8.544, 0.18, 9.277], [5.803, 9.532, 7.485], [6.145, 2.661, 8.023], [0.892, 7.412, 6.705], [7.179, 6.339, 8.711], [5.119, 4.922, 15.237], [1.295, 3.7, 9.398], [0.352, 9.91, 11.157], [2.012, 0.276, 8.941], [4.918, 3.121, 5.708], [3.076, 4.69, 10.948], [10.025, 1.533, 5.864], [1.576, 0.316, 10.512], [10.024, 10.331, 14.256], [5.084, 6.021, 10.099], [3.613, 2.255, 6.219], [5.793, 8.957, 14.528], [6.685, 8.36, 12.24], [2.039, 9.679, 21.705], [9.046, 8.008, 22.836], [0.306, 5.571, 21.227], [2.284, 4.49, 16.988], [9.057, 2.67, 20.591], [0.286, 5.191, 17.565], [9.055, 4.582, 21.733], [5.5, 6.997, 15.286], [5.367, 7.85, 19.057], [7.296, 6.763, 22.963], [5.739, 4.346, 17.795], [7.202, 1.1, 20.447], [5.544, 1.616, 22.41], [8.912, 1.711, 18.775], [7.375, 6.304, 19.23], [5.415, 1.865, 18.778], [3.538, 7.285, 14.99], [5.6, 7.092, 17.253], [3.787, 0.28, 22.242], [7.288, 0.28, 22.254], [5.543, 8.016, 22.829], [0.338, 8.882, 19.265], [3.85, 3.726, 20.053], [8.978, 4.149, 17.42], [7.309, 1.298, 16.56], [3.798, 9.202, 23.545], [1.627, 6.916, 17.197], [9.046, 1.612, 22.426], [3.784, 0.491, 18.504], [2.094, 5.883, 15.243], [3.908, 3.585, 17.827], [3.806, 5.575, 21.226], [3.75, 6.362, 19.309], [2.045, 1.616, 22.408], [0.084, 5.325, 15.582], [2.035, 7.109, 21.029], [7.344, 5.403, 17.387], [3.703, 1.092, 20.453], [3.68, 8.98, 19.171], [7.099, 8.942, 19.32], [2.042, 2.688, 20.6], [5.556, 4.588, 21.722], [7.539, 3.814, 15.024], [0.285, 0.278, 22.253], [5.536, 7.108, 21.023], [3.796, 6.761, 22.966], [0.961, 7.328, 14.347], [0.292, 9.198, 23.554], [2.429, 2.253, 18.636], [7.209, 0.423, 18.468], [7.285, 9.201, 23.554], [8.92, 9.798, 17.929], [2.055, 4.586, 21.724], [0.296, 6.757, 22.972], [7.333, 3.662, 20.217], [7.311, 5.572, 21.225], [0.294, 3.678, 20.059], [8.77, 6.842, 13.239], [3.408, 10.432, 15.106], [5.545, 9.681, 21.694], [1.998, 1.136, 15.968], [0.39, 6.217, 19.333], [0.047, 0.389, 18.437], [8.98, 7.978, 19.034], [5.616, 2.685, 20.646], [2.042, 8.011, 22.834], [7.506, 6.494, 15.664], [2.607, 4.597, 13.821], [0.4, 1.12, 20.369], [9.049, 7.105, 21.028], [9.04, 9.675, 21.708], [2.017, 7.689, 18.977], [1.537, 2.36, 14.518], [1.964, 10.401, 17.721], [9.303, 6.859, 17.391], [5.44, 0.483, 15.529], [0.877, 10.158, 15.133], [2.422, 8.939, 13.911], [8.808, 2.43, 15.991], [3.924, 1.891, 16.635], [9.481, 7.145, 15.047], [0.112, 1.67, 16.809], [6.319, 5.913, 13.396]]}, "structure_after_r2SCAN": {"cell_angstrom": [10.5, 10.5, 29.0], "elements": "Si O Si O O O O Si Si Si O Si Si O O O O O Si O O O Si Si O O Si O O Si Si O Si O O O O O Si O O Si O O O O O Si Si O O O O Si Si O O O O O O Si Si O O O O Si O Si O O O Hf Hf O Hf Hf O Hf Hf O O O O O O O O O Hf Hf Hf O O O O O O O Hf Hf Hf Hf O O O O Hf O O O Hf O O Hf O O O O O Hf O O O O O Hf O O O O Hf O Hf Hf Hf Hf O O O O O Hf O O O Dy O Dy Zr O Zr O O", "tags": "11111001000011011001110101010110000100111000010100101100000111001011101122211121121121111122211112121112121211111212221211212212111211111211122111111111111", "positions_angstrom": [[6.669, 5.54, 10.0], [0.367, 8.311, 10.946], [1.546, 4.26, 10.936], [3.686, 2.256, 12.93], [7.224, 0.993, 9.927], [4.228, 0.771, 6.393], [3.615, 0.023, 8.747], [0.86, 6.928, 10.272], [8.544, 1.323, 6.509], [1.654, 8.799, 7.013], [7.317, 7.693, 6.49], [6.32, 3.353, 6.545], [7.496, 6.935, 12.541], [6.97, 3.938, 10.003], [10.498, 6.438, 8.934], [7.578, 6.16, 11.153], [9.39, 1.297, 14.5], [3.289, 8.769, 6.844], [4.272, 9.977, 7.362], [4.21, 9.043, 12.525], [0.326, 10.154, 12.766], [9.258, 9.14, 14.794], [1.027, 1.058, 6.224], [6.433, 2.421, 9.645], [3.034, 5.487, 8.41], [5.266, 2.224, 10.799], [7.544, 6.204, 7.133], [2.502, 7.144, 10.172], [8.376, 9.32, 8.373], [5.203, 2.082, 12.42], [6.414, 4.445, 14.268], [3.107, 3.1, 7.519], [0.102, 6.146, 7.354], [7.594, 2.522, 5.96], [7.888, 10.376, 6.093], [5.608, 10.164, 17.653], [9.104, 5.886, 6.826], [1.35, 9.315, 8.555], [2.403, 3.191, 13.377], [9.532, -0.004, 10.482], [0.664, 5.604, 11.208], [2.081, 4.222, 8.054], [1.308, 1.248, 7.83], [0.946, 4.78, 7.047], [2.177, 1.953, 5.446], [1.364, 3.181, 12.1], [8.712, 1.345, 8.153], [5.678, 9.392, 12.99], [7.343, 9.203, 7.093], [6.665, 4.953, 6.552], [6.03, 3.271, 13.189], [1.139, 9.95, 5.966], [5.822, 0.61, 12.996], [3.527, 5.894, 9.914], [8.544, 0.18, 9.277], [5.803, 9.532, 7.485], [6.145, 2.661, 8.023], [0.892, 7.412, 6.705], [7.179, 6.339, 8.711], [5.288, 4.994, 15.304], [1.324, 3.696, 9.415], [0.363, 9.92, 11.17], [2.012, 0.276, 8.941], [4.918, 3.121, 5.708], [3.119, 4.707, 10.936], [10.025, 1.533, 5.864], [1.579, 0.328, 10.511], [10.147, 10.388, 14.301], [5.113, 6.029, 10.105], [3.613, 2.255, 6.219], [5.949, 9.036, 14.6], [6.835, 8.429, 12.308], [2.22, 9.763, 21.794], [9.226, 8.091, 22.924], [0.487, 5.655, 21.316], [2.44, 4.564, 17.073], [9.233, 2.749, 20.683], [0.442, 5.29, 17.642], [9.236, 4.665, 21.822], [5.664, 7.069, 15.354], [5.538, 7.922, 19.138], [7.477, 6.846, 23.052], [5.895, 4.436, 17.878], [7.374, 1.181, 20.533], [5.724, 1.699, 22.499], [9.089, 1.789, 18.861], [7.554, 6.378, 19.314], [5.568, 1.957, 18.865], [3.7, 7.348, 15.074], [5.801, 7.181, 17.319], [3.967, 0.364, 22.331], [7.468, 0.363, 22.343], [5.724, 8.1, 22.918], [0.517, 8.968, 19.358], [4.024, 3.817, 20.142], [9.138, 4.234, 17.496], [7.472, 1.376, 16.665], [3.979, 9.286, 23.634], [1.791, 7.002, 17.28], [9.227, 1.695, 22.514], [3.945, 0.564, 18.594], [2.254, 5.948, 15.316], [4.074, 3.652, 17.923], [3.987, 5.658, 21.314], [3.93, 6.447, 19.391], [2.226, 1.699, 22.496], [0.245, 5.402, 15.662], [2.215, 7.192, 21.118], [7.5, 5.486, 17.468], [3.882, 1.166, 20.542], [3.852, 9.058, 19.26], [7.267, 9.015, 19.414], [2.221, 2.771, 20.702], [5.737, 4.672, 21.811], [7.694, 3.857, 15.085], [0.466, 0.361, 22.342], [5.717, 7.192, 21.112], [3.976, 6.844, 23.055], [1.12, 7.383, 14.413], [0.472, 9.281, 23.643], [2.599, 2.324, 18.743], [7.382, 0.49, 18.559], [7.466, 9.284, 23.643], [9.096, 9.875, 18.035], [2.236, 4.669, 21.813], [0.477, 6.84, 23.061], [7.51, 3.741, 20.313], [7.492, 5.656, 21.314], [0.471, 3.759, 20.163], [8.917, 6.908, 13.249], [3.569, 10.492, 15.176], [5.725, 9.764, 21.782], [2.159, 1.197, 16.02], [0.558, 6.305, 19.421], [0.227, 0.467, 18.536], [9.155, 8.053, 19.116], [5.792, 2.766, 20.735], [2.223, 8.095, 22.923], [7.672, 6.528, 15.717], [2.735, 4.699, 13.84], [0.574, 1.203, 20.462], [9.229, 7.188, 21.116], [9.22, 9.759, 21.797], [2.188, 7.769, 19.064], [1.701, 2.473, 14.612], [2.134, 10.486, 17.786], [9.466, 6.945, 17.461], [5.596, 0.559, 15.627], [1.04, 10.253, 15.124], [2.59, 8.987, 13.982], [8.974, 2.496, 16.089], [4.079, 1.955, 16.72], [9.624, 7.183, 15.078], [0.274, 1.72, 16.886], [6.48, 5.976, 13.463]]}, "notes_on_the_results": {"known_limit": "Where our DFT code holds a lanthanide's 4f shell in the core, it uses pslibrary's PAW files with an added f projector. That projector was set by agreement with VASP, so a repeat in VASP isn't wholly independent. "}, "run_times": ["melt and quench of 2 cells with the learned potential PET-MAD, 64 runs (155 atoms): 1,913 to 5,503 s each on 4 vCPUs (AMD EPYC, Intel Xeon).", "r²SCAN relaxation in our DFT code, 128 runs (155 atoms): 96 to 713 s each on 16 vCPUs (AMD EPYC, Intel Xeon).", "HSE06 single point in our DFT code, 4 runs (155 atoms): 552 to 812 s each on 16 vCPUs (AMD EPYC)."]}